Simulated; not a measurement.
{"formula": "Zn2GeSiN4", "space_group": "P2_1", "property": "band gap under pressure", "method": {"name": "r²SCAN, from cells of slightly less and more volume with the shape and atoms relaxed, at 0 K", "program": "dft", "known_error": "In our tests of r²SCAN on nine mostly stiff crystals without moments, the gap's dE/d ln V was on average 1.0 eV from the measured one and its dE/dP 7 meV per GPa, though a soft crystal's error per GPa can be many times that."}, "notes": ["The remaining notes are on the crystal's structure and ground state.", "The gap in r²SCAN is typically 20 to 30% too narrow, by our tests."], "values": {"gap_slope_with_pressure_meV_per_GPa": 32.1, "gap_slope_with_log_volume_eV": -6.4, "least_direct_gap_slope_with_log_volume_eV": -6.4, "hydrostatic_bulk_modulus_GPa": 200}, "structure": {"cell": {"a": 5.343, "b": 5.098, "c": 6.342, "beta": 90.25}, "sites": [["Zn", "2a", 0.0787, 0, 0.3721], ["Zn", "2a", 0.4106, 0.5009, 0.8788], ["Ge", "2a", 0.4245, 0.503, 0.3704], ["Si", "2a", 0.0742, -0.0011, 0.8786], ["N", "2a", 0.0573, 0.3423, 0.9035], ["N", "2a", 0.091, 0.4007, 0.3482], ["N", "2a", 0.3864, 0.8991, 0.8603], ["N", "2a", 0.4361, 0.8653, 0.3879]], "relaxed_in": "r²SCAN", "starting_structure": "a calculated one from the Materials Project"}, "ground_state": {"method": "r²SCAN", "program": "dft", "energy_above_hull_meV_per_atom": 6, "band_gap_eV": 3.18, "magnetic_order": "none"}, "notes_on_the_results": {"notes": ["With 2% less and more volume (steps of 0.02 in ln V), and the shape and atoms relaxed, the pressure changes by +4.17 and −3.82 GPa, which is a bulk modulus of 200 GPa. Each 1% of volume changes a by 0.34%, b by 0.31% and c by 0.35%, and the angles too.", "The r²SCAN gap changes by +128 meV when squeezed and by −128 meV when stretched, so dE/d ln V is −6.40 eV and dE/dP is 32.1 meV per GPa.", "The gap stays direct, so the least direct gap has nearly the same slope."]}, "run_times": {"this_property": ["r²SCAN relaxation in a fixed cell, 7 runs (16 atoms, 216 k-points): from 14 s (2 steps) to 28 s (5 steps) on 16 vCPUs (AMD EPYC), summing to 2.5 min.", "r²SCAN single point with band energies, 2 runs (16 atoms, 54 k-points, bands at 69 k-points): 9 s each on 16 vCPUs (AMD EPYC).", "r²SCAN single point with band energies (16 atoms, 54 k-points, bands at 53 k-points): 22 s on 4 vCPUs (AMD EPYC).", "Together these used 45 vCPU-minutes."]}}